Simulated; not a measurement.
{"formula": "MgCdSe2", "space_group": "Pmn2_1", "property": "electric field gradients and quadrupole couplings", "method": {"name": "r²SCAN+rVV10", "program": "dft", "known_error": "In our tests on 74 crystals, 83 quadrupole couplings of various elements lay typically 10% from the measured ones, and within 25% four times in five, though small ones can be far off."}, "notes": ["The gradients are for atoms at rest. Vzz is the tensor's principal value of largest size. A coupling is the size of eQVzz/h, for the isotope's tabulated quadrupole moment Q (Stone, IAEA, INDC(NDS)-0833, 2021). A site's number counts its element's sites in the structure's order.", "The remaining notes are on the crystal's structure and ground state.", "The gap in r²SCAN+rVV10 is typically 20 to 30% too narrow, by our tests."], "caution": "Some of these results are doubtful; see the notes after them.", "structure": {"cell": {"a": 3.899, "b": 8.083, "c": 6.37}, "sites": [["Mg", "2a", 0, 0.098, 0], ["Cd", "2a", 0, 0.3815, 0.3955], ["Se", "2a", 0, 0.1021, 0.5982], ["Se", "2a", 0, 0.6583, 0.6]], "relaxed_in": "r²SCAN+rVV10", "starting_structure": "a calculated one from the Alexandria database"}, "values": {"sites": {"Mg": {"Vzz_1e21_V_per_m2": 1.0, "asymmetry": 0.01, "Vzz_axis": "at 46° to its shortest bond (to Se)", "isotope": "25Mg", "quadrupole_coupling_size_MHz": 4.81, "highest_NQR_line_MHz": 1.44}, "Cd": {"Vzz_1e21_V_per_m2": 7.91, "asymmetry": 0.96}, "Se1": {"Vzz_1e21_V_per_m2": 12.5, "asymmetry": 0.41}, "Se2": {"Vzz_1e21_V_per_m2": 6.01, "asymmetry": 0.51}}}, "ground_state": {"method": "r²SCAN+rVV10", "program": "dft", "energy_above_hull_meV_per_atom": 80, "magnetic_order": "none"}, "notes_on_the_results": {"notes": ["Among the atoms of Mg, Vzz lies along 2 different directions.", "Where the asymmetry is near 1, Vzz's sign and axis say little.", "The remaining notes are on the crystal's structure and ground state.", "The crystal's relaxation began in space group P2_1 with 8 atoms in the primitive cell, and ended within 0.03 Å of the higher symmetry of space group Pmn2_1.", "Another structure of this formula, one built by analogy in space group P-4m2, lies 66 meV per atom below the crystal."]}, "run_times": {"this_property": ["r²SCAN+rVV10 single point with electric field gradients (8 atoms, 200 k-points): 44 s on 4 vCPUs (Intel Xeon)."]}}